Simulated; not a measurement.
{"series": "Loss of tBu from M(tBu)(NMe2)3 as a radical, in the gas", "what_changes": "the central atom, M", "about": "These values are gathered from the members' own records, and the series may have further members that aren't given here. A pair of members is compared in the methods that have both. The methods disagree on it if two put it in opposite orders, each by more than any stated margin, and it's otherwise too close to tell if one is within that margin. Signs are counted likewise. A percentage is null where the mean size is within the margin. Agreement between methods doesn't show that they're right.", "quantities": [{"quantity": "the reaction's enthalpy at 298 K, in kJ/mol", "methods_and_checks": [{"for": ["Ti(tBu)(NMe2)3", "Zr(tBu)(NMe2)3", "Hf(tBu)(NMe2)3"], "about": "Single points, in Gaussian bases, on PBE0-D3(BJ) structures, with shared vibrational and spin–orbit terms. CCSD(T) is in a triple-zeta basis, with MP2's correction to quadruple zeta. A member may never have been made. The check that follows covers only the members that are marked as within it. On 30 measured transition metals' bond enthalpies (nearly all to F, Cl or methyl, and none of them to Zr or Hf), ωB97M-V is off by a mean of 18 kJ/mol (4.8%), and passes the marks that were set beforehand."}, {"for": ["Si(tBu)(NMe2)3", "Sn(tBu)(NMe2)3"], "about": "Single points, in Gaussian bases, on PBE0-D3(BJ) structures, with shared vibrational and spin–orbit terms. CCSD(T) is in a triple-zeta basis, with MP2's correction to quadruple zeta. A member may never have been made. The check that follows covers only the members that are marked as within it. On 36 measured main-group bond enthalpies (nearly all to H, halogens or alkyls, and none of them to Ga or In), ωB97M-V is off by a mean of 10 kJ/mol (3.1%), and passes the marks that were set beforehand."}], "members": [{"member": "Ti(tBu)(NMe2)3", "note": "It's within the check. ωB97M-V's reaction energy is 31 kJ/mol below CCSD(T)'s 255 (both electronic), so the main value is unsure.", "ωB97M-V": 215.1, "PBE0-D3(BJ)": 208.0, "r²SCAN-D4": 210.3, "ωB97M(2)": 237.0, "CCSD(T)": 246.1}, {"member": "Zr(tBu)(NMe2)3", "ωB97M-V": 262.8, "PBE0-D3(BJ)": 242.1, "r²SCAN-D4": 227.7, "ωB97M(2)": 263.9, "CCSD(T)": 265.3}, {"member": "Hf(tBu)(NMe2)3", "ωB97M-V": 288.3, "PBE0-D3(BJ)": 263.7, "r²SCAN-D4": 248.2, "ωB97M(2)": 291.3, "CCSD(T)": 286.8}, {"member": "Si(tBu)(NMe2)3", "note": "It's within the check.", "ωB97M-V": 342.1, "PBE0-D3(BJ)": 305.9, "r²SCAN-D4": 285.0, "ωB97M(2)": 340.5, "CCSD(T)": 337.3}, {"member": "Sn(tBu)(NMe2)3", "note": "It's within the check.", "ωB97M-V": 224.5, "PBE0-D3(BJ)": 195.2, "r²SCAN-D4": 159.8, "ωB97M(2)": 229.3, "CCSD(T)": 229.5}], "agreement": {"margin": 4.0, "all methods": {"on_each_member's_sign": {"agree": 5, "disagree": 0}, "on_each_pair's_order": {"agree": 9, "disagree": 1}}, "PBE0-D3(BJ) against ωB97M-V": {"on_each_member's_sign": {"agree": 5, "disagree": 0}, "on_each_pair's_order": {"agree": 9, "disagree": 1}, "mean_difference": -23.6, "mean_absolute_difference_as_percent_of_the_mean_size": 8.8, "mean_absolute_difference_in_changes_between_members_as_percent_of_their_mean_size": 21.0}, "r²SCAN-D4 against ωB97M-V": {"on_each_member's_sign": {"agree": 5, "disagree": 0}, "on_each_pair's_order": {"agree": 9, "disagree": 1}, "mean_difference": -40.4, "mean_absolute_difference_as_percent_of_the_mean_size": 15.1, "mean_absolute_difference_in_changes_between_members_as_percent_of_their_mean_size": 44.6}, "ωB97M(2) against ωB97M-V": {"on_each_member's_sign": {"agree": 5, "disagree": 0}, "on_each_pair's_order": {"agree": 9, "disagree": 1}, "mean_difference": 5.84, "mean_absolute_difference_as_percent_of_the_mean_size": 2.4, "mean_absolute_difference_in_changes_between_members_as_percent_of_their_mean_size": 16.0}, "CCSD(T) against ωB97M-V": {"on_each_member's_sign": {"agree": 5, "disagree": 0}, "on_each_pair's_order": {"agree": 9, "disagree": 1}, "mean_difference": 6.44, "mean_absolute_difference_as_percent_of_the_mean_size": 3.4, "mean_absolute_difference_in_changes_between_members_as_percent_of_their_mean_size": 24.6}}}, {"quantity": "the length of the bond that breaks, in Å", "methods_and_checks": ["Relaxed in PBE0-D3(BJ), in the DFT code. On 33 measured gas-phase bond lengths, PBE0-D3(BJ) is off by a mean of 0.009 Å (0.5%), and passes the marks that were set beforehand."], "members": [{"member": "Ti(tBu)(NMe2)3", "PBE0-D3(BJ)": 2.153}, {"member": "Zr(tBu)(NMe2)3", "PBE0-D3(BJ)": 2.288}, {"member": "Hf(tBu)(NMe2)3", "PBE0-D3(BJ)": 2.266}, {"member": "Si(tBu)(NMe2)3", "PBE0-D3(BJ)": 1.918}, {"member": "Sn(tBu)(NMe2)3", "PBE0-D3(BJ)": 2.178}]}]}